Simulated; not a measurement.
{"series": "Ru(C2H4)F4*, on the clean faces of conductors", "what_changes": "the face", "about": "These values are gathered from the members' own records, and the series may have further members that aren't given here. A pair of members is compared in the methods that have both. The methods disagree on it if two put it in opposite orders, each by more than any stated margin, and it's otherwise too close to tell if one is within that margin. Signs are counted likewise. A percentage is null where the mean size is within the margin. Agreement between methods doesn't show that they're right.", "quantities": [{"quantity": "the energy of Ru(solid) + 2 CH4(g) + 4 HF(g) → Ru(C2H4)F4* + 4 H2(g), in eV", "methods_and_checks": ["Plane-wave PAW DFT. rev-vdW-DF2 made the structures and vibrations, from starts that learned potentials proposed, and r²SCAN+rVV10, optB88-vdW and RPBE are single points on those structures. optB88-vdW is close kin to rev-vdW-DF2, so their agreement shows little, and RPBE has no dispersion, so it binds large fragments too weakly. A star marks what is adsorbed. Each fragment is alone in its cell on a clean face, where a film that grows is crowded and rough. Energies are electronic, with no zero-point energy unless they say so. Against 9 binding energies of H, O and small molecules on Ru, Rh and Ir, derived from measurements, the mean absolute error was 0.33 eV (29% of the mean size) in rev-vdW-DF2, 0.49 (43%) in r²SCAN+rVV10, 0.33 (29%) in optB88-vdW and 0.29 (25%) in RPBE. In rev-vdW-DF2, all of them were too strong. RPBE's error is mostly that of NH₃ and two alkanes, which it binds too weakly or not at all. In rev-vdW-DF2, 7 differences between them of over 0.2 eV (0.61 on average) were 25% off, and 100% had the right sign. So rev-vdW-DF2 missed our pass mark (0.2 eV and 25%, with differences under 50% off and 85% right in sign). Trends between faces are barely tested. No measured case had a halogen, a precursor or a large ligand, or was on Mo or a compound. In all 26 whole reactions that were checked against tabulated enthalpies (of metal halides, carbonyls and RuO₄), all four methods put the way from the gaseous precursor to the film too far uphill, by a mean 1.6 to 1.9 eV a molecule (47% to 57% of the mean size). Their spread doesn't show this error, and how it's shared among the steps is unknown."], "members": [{"member": "Ru(0001)", "note": "In DFT 3 of its 5 starts didn't stay whole, and the lowest of those became Ru(C2H4)F3* + F*, so this minimum may be a high and short-lived one, whose energy is no guide to how strongly the face binds it.", "rev-vdW-DF2": 1.18, "r²SCAN+rVV10": 0.48, "optB88-vdW": 0.7, "RPBE": 2.93}, {"member": "RuAl(100)", "rev-vdW-DF2": -3.16, "r²SCAN+rVV10": -3.67, "optB88-vdW": -3.8, "RPBE": -1.84}, {"member": "RuAl(110)", "note": "In DFT 2 of its 5 starts didn't stay whole, and the lowest of those became Ru(C2H4)F3* + F*, so this minimum may be a high and short-lived one, whose energy is no guide to how strongly the face binds it.", "rev-vdW-DF2": 0.37, "r²SCAN+rVV10": 0.05, "optB88-vdW": -0.28, "RPBE": 2.07}], "agreement": {"margin": 0.05, "all methods but RPBE": {"on_each_member's_sign": {"agree": 2, "disagree": 1}, "on_each_pair's_order": {"agree": 3, "disagree": 0}}, "all methods": {"on_each_member's_sign": {"agree": 2, "disagree": 1}, "on_each_pair's_order": {"agree": 3, "disagree": 0}}, "r²SCAN+rVV10 against rev-vdW-DF2": {"on_each_member's_sign": {"agree": 2, "disagree": 0, "too_close_to_tell": 1}, "on_each_pair's_order": {"agree": 3, "disagree": 0}, "mean_difference": -0.51, "mean_absolute_difference_as_percent_of_the_mean_size": 32.5, "mean_absolute_difference_in_changes_between_members_as_percent_of_their_mean_size": 8.8}, "optB88-vdW against rev-vdW-DF2": {"on_each_member's_sign": {"agree": 2, "disagree": 1}, "on_each_pair's_order": {"agree": 3, "disagree": 0}, "mean_difference": -0.59, "mean_absolute_difference_as_percent_of_the_mean_size": 37.6, "mean_absolute_difference_in_changes_between_members_as_percent_of_their_mean_size": 3.9}, "RPBE against rev-vdW-DF2": {"on_each_member's_sign": {"agree": 3, "disagree": 0}, "on_each_pair's_order": {"agree": 3, "disagree": 0}, "mean_difference": 1.59, "mean_absolute_difference_as_percent_of_the_mean_size": 101.3, "mean_absolute_difference_in_changes_between_members_as_percent_of_their_mean_size": 9.9}}}]}